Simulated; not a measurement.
{"formula": "Cu(C4H4N2)(SCN)", "space_group": "P2_1", "property": "piezoelectric response", "method": {"name": "r²SCAN+rVV10, from the Berry phases and stresses of strained cells, the Born charges and the vibrations at Γ, at 0 K, with the response to a field in r²SCAN", "program": "dft", "known_error": "In our tests of r²SCAN on three crystals like wurtzite, d₃₃ was 2 to 20% from the measured one, and a soft crystal's coefficients, or those whose electrons' and atoms' parts largely cancel, can be much further off."}, "notes": ["The H nuclei's zero-point motion is left out, and can change the response greatly where a hydrogen bond is short or a group of atoms turns easily.", "The coefficients are the independent ones of one domain, in Voigt's notation, with x along a and y in the plane of a and b. e is for a held strain, and d for a free crystal. Both change sign in the inverted crystal.", "The remaining notes are on the crystal's structure and ground state.", "r²SCAN+rVV10 puts Cu's and Ag's filled d levels too high, so such a compound's gap is typically 0.6 to 1.1 eV too narrow, and can close."], "caution": "Some of these results are doubtful; see the notes after them.", "values": {"largest_longitudinal_e_C_per_m2": 0.25, "largest_longitudinal_d_pC_per_N": 6.0, "largest_shear_d_pC_per_N": 13.1, "size_of_hydrostatic_d_pC_per_N": 5.4, "largest_longitudinal_g_mV_m_per_N": 137, "largest_thickness_coupling_k2_percent": 2.7, "largest_shear_thickness_coupling_k2_percent": 4.7, "largest_clamped_film_e31f_C_per_m2": 0.12, "largest_harvesting_figure_GPa": 0.37, "e_C_per_m2": {"e14": -0.06, "e16": 0.04, "e21": 0.04, "e22": 0.25, "e23": 0.09, "e25": 0.01, "e34": 0.11, "e36": -0.07}, "d_pC_per_N": null, "elastic_constants_GPa": {"C11": 26.8, "C12": 8.5, "C13": 15.7, "C22": 59.2, "C23": 13.9, "C33": 32.2, "C44": 10.3, "C55": 7.5, "C66": 5.5, "C15": -1.5, "C25": 0.8, "C35": -8.1, "C46": -2.9}}, "structure": {"cell": {"a": 3.695, "b": 10.457, "c": 8.198, "beta": 98.17}, "sites": [["Cu", "2a", 0.2016, 0, 0.0967], ["C", "2a", 0.1078, 0.8489, 0.5483], ["C", "2a", 0.194, 0.7192, 0.5462], ["C", "2a", 0.2881, 0.2895, 0.0848], ["C", "2a", 0.3052, 0.6728, 0.404], ["C", "2a", 0.3201, 0.7581, 0.2753], ["N", "2a", 0.1264, 0.928, 0.4229], ["N", "2a", 0.2335, 0.8818, 0.2854], ["N", "2a", 0.2443, 0.1789, 0.097], ["H", "2a", 0.019, 0.893, 0.6557], ["H", "2a", 0.1707, 0.6583, 0.6508], ["H", "2a", 0.3812, 0.5738, 0.3914], ["H", "2a", 0.403, 0.7285, 0.1595], ["S", "2a", 0.3452, 0.4447, 0.0697]], "relaxed_in": "r²SCAN+rVV10", "starting_structure": "a measured one from the Crystallography Open Database"}, "ground_state": {"method": "r²SCAN+rVV10", "program": "dft", "energy_above_hull_meV_per_atom": 309, "magnetic_order": "none"}, "notes_on_the_results": {"notes": ["Strain coefficients, for a free crystal, as calculated but too unsure to count: d₁₄ = −4.6, d₁₆ = 4.4, d₂₁ = −0.9, d₂₂ = 3.7, d₂₃ = 2.6, d₂₅ = 3.9, d₃₄ = 8.5 and d₃₆ = −8.0 pC/N.", "The longitudinal e is largest in size along b, at +0.25 C/m². Of that, −0.02 comes from the electrons with the atoms held, and +0.27 from the atoms' shifts, to which the vibration at 806 cm⁻¹ (40% N, 35% S and 24% C, by kinetic energy) gives +0.16.", "A plate's most nearly longitudinal thickness vibration has a coupling k² of up to 2.7%, with the plate's normal along (x, y, z) = (−0.32, 0.75, 0.58). Along it, the static permittivity with the cell held is 4.8, and the stiffness against stretching is 44 GPa. A shear thickness vibration's k² is up to 4.7%, with the normal along (x, y, z) = (−0.53, 0.00, 0.85). Its motion is along (x, y, z) = (0.00, 1.00, 0.00), with an e of 0.15 C/m² in size and a stiffness at zero field of 11.5 GPa. The static permittivity along that normal is 4.3.", "In a film that its substrate holds in the plane, the transverse coefficient e₃₁,f, which is the charge on its faces for a stretch in the plane, is up to 0.12 C/m² in size, with the film's normal along (x, y, z) = (−0.46, −0.46, 0.76). With that normal, e₃₁,f is +0.12 C/m² for a stretch along (x, y, z) = (−0.30, 0.89, 0.36), against +0.01 for one across that. Of the +0.12, +0.08 comes from the electrons with the atoms held, and +0.04 from the atoms' shifts. The harvesting figure e₃₁,f²/ε is up to 0.37 GPa, with the normal along (x, y, z) = (−0.46, −0.46, 0.76), where the film's relative permittivity is 4.7.", "The strain coefficients d are too unsure to count one by one, since together they would change by more than a quarter with C₁₁, C₂₂, … C₆₆ each 1 GPa stiffer and the vibrations stiffer by their likely error. Most of that change comes from the vibrations, the lowest of which is at 32 cm⁻¹. The largest longitudinal d is less sensitive, and is 6.0 pC/N in size, with the field along (x, y, z) = (−0.30, 0.68, 0.67). A plate's largest voltage coefficient g is less sensitive, and is 137 mV m/N in size, with the field along (x, y, z) = (−0.31, 0.64, 0.70). The largest shear coefficient is less sensitive, and is 13.1 pC/N in size, with the field along (x, y, z) = (−0.59, 0.00, 0.81). The hydrostatic coefficient, which is the polarisation that an equal pressure on all sides gives, is less sensitive, and is 5.4 pC/N in size. The least principal strain coefficient for a field along the polar axis is too unsure to count as a result, since a small error in the forces would change it by more than a quarter.", "Those oversensitive figures came out as follows: the least principal strain coefficient −1.8 pC/N.", "The remaining notes are on the crystal's structure and ground state.", "Its volume ends 7% smaller than in the measured structure from which it began. The calculation leaves out thermal and zero-point expansion."]}, "run_times": {"this_property": ["r²SCAN+rVV10 finite-difference Γ-point phonons with their ground state (28 atoms, 72 k-points): 24 min on 16 vCPUs (Intel Xeon).", "r²SCAN DFPT permittivity and Born charges with their ground state (28 atoms, 72 k-points, further k-points of its own for the field's response): 20 s on 16 vCPUs (AMD EPYC).", "r²SCAN+rVV10 single point with Berry-phase polarisation, 9 runs (28 atoms, 144 k-points): 15 to 32 s each on 16 vCPUs, summing to 3.5 min.", "Together these used 7.4 vCPU-hours."]}}